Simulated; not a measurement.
{"formula": "In12Ga7Sn", "space_group": "R-3", "property": "orbital make-up of the electronic states", "method": {"name": "r²SCAN, with Löwdin's projections of the states", "program": "our DFT code", "known_error": "In our tests on 61 crystals, our DFT code and VASP agreed within 0.05 eV on a centre and 1 point on a share nine times in ten, but another choice of orbitals often changes a share by 10 to 60% of itself, and typically moves a centre by 0.1 eV, or by 0.3 for an early metal's d and 0.7 for a metal's p."}, "notes": ["Our DFT code projects the states on free atoms' orbitals, made orthogonal by Löwdin's method, and our own script averages over energy, so counts and shares are approximate.", "A shell's centre is the mean energy of the middle 80% of its filled states, over all its element's atoms, and its marks are the means around their 10% and 90% points. Its count includes its share of the bonds, so a formally empty shell has one too.", "Energies are from the Fermi level, and states are counted down to −17 eV. A shell may have gaps between its marks, so its centre is a mean and needn't be a level. Weight in a distant band can pull a mark far out, and the centre too.", "Densities of states are of both spins, and are converged to about 5%, except beside narrow peaks and in dips. Those at the Fermi level are averaged over about 0.1 eV, so beside a steep edge they take in its tail.", "The rest of the states lies in shells that aren't named, such as most elements' outer s, or in no orbital, as between the atoms.", "These states are calculated without spin–orbit coupling, which would split In 5p and Sn 5p.", "The remaining notes are on the crystal's structure and ground state.", "r²SCAN puts grey tin, the reference for Sn, about 0.1 eV per atom too far below white tin, the metal (against the real difference in Mehl et al., arXiv:2010.07168). So a metal's formation energy can be about 0.1 eV too high for each Sn atom, as our fit to measured intermetallics also finds, with a wide scatter. That changes its energy above the hull only where elemental Sn is a competing phase."], "structure": {"cell": {"a": 14.118, "c": 8.359}, "sites": [["In", "18f", 0.0301, 0.2547, 0.3487], ["In", "18f", 0.082, 0.5814, 0.6609], ["Ga", "3a", 0, 0, 0], ["Ga", "18f", 0.0209, 0.1809, 0.6951], ["Sn", "3b", 0, 0, 0.5]], "relaxed_in": "r²SCAN", "starting_structure": "a calculated one from the Alexandria database"}, "values": {"filled_shells": {"In 5s": {"electrons_per_atom": 1.2, "centre_eV": -4.58, "lower_mark_eV": -8.8, "upper_mark_eV": -1.0}, "In 5p": {"electrons_per_atom": 1.7, "centre_eV": -3.91, "lower_mark_eV": -8.5, "upper_mark_eV": -0.6}, "Ga 4s": {"electrons_per_atom": 1.3, "centre_eV": -5.38, "lower_mark_eV": -9.1, "upper_mark_eV": -1.4}, "Ga 4p": {"electrons_per_atom": 1.9, "centre_eV": -3.5, "lower_mark_eV": -8.1, "upper_mark_eV": -0.6}, "Sn 5s": {"electrons_per_atom": 1.4, "centre_eV": -6.7, "lower_mark_eV": -10.0, "upper_mark_eV": -1.7}, "Sn 5p": {"electrons_per_atom": 2.3, "centre_eV": -3.43, "lower_mark_eV": -7.8, "upper_mark_eV": -0.7}}, "states_at_the_fermi_level_per_eV_per_atom": 0.43, "mean_states_per_eV_per_atom_in_ranges_from_the_fermi_level": {"−1.5 to 0 eV": 0.42, "−0.3 to 0 eV": 0.43, "0 to 0.3 eV": 0.45, "0 to 1.5 eV": 0.45}, "shares_at_the_fermi_level_percent": {"In 5p": 39, "Ga 4p": 29, "In 5s": 18, "Ga 4s": 8, "Sn 5p": 3, "Sn 5s": 1, "the rest": 2}, "states_at_the_fermi_level_per_eV_per_atom_of_its_element": {"In 5s": 0.13, "In 5p": 0.28, "Ga 4s": 0.099, "Ga 4p": 0.36, "Sn 5s": 0.085, "Sn 5p": 0.27}}, "ground_state": {"method": "r²SCAN", "program": "our DFT code", "energy_above_hull_meV_per_atom": 98, "magnetic_order": "none"}, "notes_on_the_results": {"notes": ["Within 1.5 eV of the Fermi level the density of states, per eV and atom and averaged over about 0.1 eV, is highest (0.48) at +1.35 eV. Within 1.5 eV of the Fermi level it is lowest (0.38) at −0.60 eV."]}, "run_times": {"this_property": ["Our DFT code, r²SCAN single point with density of states (20 atoms, 5×5×5 k-mesh, 10×10×10 k-mesh for the density of states): 1.9 min on 16 vCPUs (Intel Xeon)."]}}